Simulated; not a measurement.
{"formula": "Ag5SbS6", "space_group": "C2/m", "property": "orbital make-up of the electronic states", "method": {"name": "r²SCAN, with Löwdin's projections of the states", "program": "our DFT code", "known_error": "In our tests on 61 crystals, our DFT code and VASP agreed within 0.05 eV on a centre and 1 point on a share nine times in ten, but another choice of orbitals often changes a share by 10 to 60% of itself, and typically moves a centre by 0.1 eV, or by 0.3 for an early metal's d and 0.7 for a metal's p."}, "notes": ["Our DFT code projects the states on free atoms' orbitals, made orthogonal by Löwdin's method, and our own script averages over energy, so counts and shares are approximate.", "A shell's centre is the mean energy of the middle 80% of its filled states, over all its element's atoms, and its marks are the means around their 10% and 90% points. Its count includes its share of the bonds, so a formally empty shell has one too.", "Energies are from the Fermi level, and states are counted down to −12 eV, or −17 for Sb 5s, Sb 5p and S 3p. A shell may have gaps between its marks, so its centre is a mean and needn't be a level. Weight in a distant band can pull a mark far out, and the centre too.", "Densities of states are of both spins, and are converged to about 5%, except beside narrow peaks and in dips. Those at the Fermi level are averaged over about 0.1 eV, so beside a steep edge they take in its tail.", "The rest of the states lies in shells that aren't named, such as most elements' outer s, or in no orbital, as between the atoms. Most metals' empty p shells aren't projected on, so their neighbours' counts and shares take in part of that weight.", "These states are calculated without spin–orbit coupling, which would split Sb 5p."], "structure": {"cell": {"a": 6.713, "b": 11.252, "c": 6.615, "beta": 111.4}, "sites": [["Ag", "2a", 0, 0, 0], ["Ag", "4g", 0, 0.3451, 0], ["Ag", "4h", 0, 0.1724, 0.5], ["Sb", "2d", 0, 0.5, 0.5], ["S", "4i", 0.2422, 0, 0.7059], ["S", "8j", 0.2201, 0.3412, 0.7596]], "relaxed_in": "r²SCAN", "starting_structure": "a calculated one from the Alexandria database"}, "values": {"filled_shells": {"Ag 4d": {"electrons_per_atom": 9.7, "centre_eV": -3.84, "lower_mark_eV": -5.2, "upper_mark_eV": -2.3}, "Sb 5s": {"electrons_per_atom": 1.5, "centre_eV": -10.49, "lower_mark_eV": -14.8, "upper_mark_eV": -5.4}, "Sb 5p": {"electrons_per_atom": 2.4, "centre_eV": null, "lower_mark_eV": null, "upper_mark_eV": -2.4}, "S 3p": {"electrons_per_atom": 4.7, "centre_eV": -3.38, "lower_mark_eV": -5.8, "upper_mark_eV": -0.8}}, "states_at_the_fermi_level_per_eV_per_atom": 0.44, "mean_states_per_eV_per_atom_in_ranges_from_the_fermi_level": {"−1.5 to 0 eV": 0.49, "−0.3 to 0 eV": 0.51, "0 to 0.3 eV": 0.38, "0 to 1.5 eV": 0.22}, "shares_at_the_fermi_level_percent": {"S 3p": 67, "Ag 4d": 25, "Sb 5s": 1, "Sb 5p": 1, "the rest": 6}, "states_at_the_fermi_level_per_eV_per_atom_of_its_element": {"Ag 4d": 0.27, "Sb 5s": 0.07, "Sb 5p": 0.045, "S 3p": 0.59}}, "ground_state": {"method": "r²SCAN", "program": "our DFT code", "energy_above_hull_meV_per_atom": 38, "magnetic_order": "none"}, "notes_on_the_results": {"notes": ["Part of Sb 5p lies far down, among the s bands, which pull its lower mark down to −13.5 eV, and can pull its centre too, which comes out at −6.78 eV, so neither is given as a value.", "Within 1.5 eV of the Fermi level the density of states, per eV and atom and averaged over about 0.1 eV, is highest (0.80) at the lower end of that range. Within 1.5 eV of the Fermi level it is lowest (0.000) at the upper end of that range."]}, "run_times": {"this_property": ["Our DFT code, r²SCAN single point with density of states (12 atoms, 294 k-points, 1,584-point k-mesh for the density of states): 71 s on 16 vCPUs (Intel Xeon)."]}}